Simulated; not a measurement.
{"material": "amorphous Tm₀.₉Zn₀.₁O₁.₄₅ on Ge", "family": "amorphous insulators on silicon, germanium and other cubic channels", "design": {"channel": "Ge", "host": "Tm", "guest": "Zn", "share": 0.1, "nitrogen": 0}, "what": "one cell of amorphous Tm₀.₉Zn₀.₁O₁.₄₅", "formula": "Tm36Zn4O58", "method": "Quenched from the melt with the learned potential PET-MAD, which also gave the vibrations, and relaxed with its cell in r²SCAN (our DFT code). The gap with vibrations is from one snapshot, so its difference from the gap at rest is noisy. A gap is at Γ. It passes over one filled level for every 20 anions, and up to as many empty ones that are spread over fewer than ten atoms. The optical permittivity is from r²SCAN in VASP.", "check_against_measurements": {"summary": "This method failed its check, against internal photoemission from one group on 12 channels and photoemission from seven groups on silicon. Between channels, a change in the insulator's conduction edge over the channel's valence edge was 0.68 eV off (root mean square), where 0.5 was allowed and predicting no change gives 0.70. A change of insulator was 0.69 eV off for electrons, against 0.64, and 0.87 for holes, against 0.92. Without silica, both were about twice as far off as predicting no change. Against internal photoemission, the conduction edges of insulators other than silica lay 0.5 eV too low on silicon, on average, and 0.5 eV too high on germanium. Barriers for holes were 0.7 eV too high on average, and Al₂O₃'s and HfO₂'s on silicon 0.9 to 2.3 eV too high. Nine of the alloy channels weren't compared, SiGe among them. The channel's gap, which the barrier for electrons subtracts, is unchecked, as are the density, the permittivity and the bonds.", "properties": {}}, "known_limit": "Where our DFT code holds a lanthanide's 4f shell in the core, it uses pslibrary's PAW files with an added f projector. That projector was set by agreement with VASP, so a repeat in VASP isn't wholly independent.", "caveats": ["The learned potential treated Tm as Lu. DFT has Tm with its 4f shell in the core, so the edges leave out any 4f levels.", "By our own rule, a cell is partly crystallised if its cations' strongest Bragg peak is over half a perfect crystal's. Glassy ones have 0.15 to 0.4 of it, and some lie between.", "The hybrid's gaps of these glasses can miss those of real films by about 2 eV either way. Silica's is 9.9 eV against a measured 8.9 (Afanas'ev and Stesmans, 2000)."], "quench_ps": 14.1, "partly_crystallised": false, "density_g_cm3": 8.72, "optical_permittivity_zz": 3.771, "gap_ev": {"r2scan": 3.593, "hse06": 4.614, "dielectric_dependent_pbe0": 5.487, "dielectric_dependent_pbe0_with_vibrations": 5.248}, "cations": {"Tm": {"anions_around": 6.111, "median_bond_angstrom": 2.233}, "Zn": {"anions_around": 4.25, "median_bond_angstrom": 2.018}}, "largest_force_left_ev_angstrom": 0.008, "structure_from_learned_potential": {"lattice_angstrom": [[11.125, 0.0, 0.0], [0.0, 11.125, 0.0], [0.0, 0.0, 11.125]], "sites_fractional": [["O", 0.0063, 0.6282, 0.123], ["Tm", 0.4195, 0.0739, 0.3537], ["Tm", 0.7142, 0.1623, 0.3907], ["Tm", 0.3471, 0.8002, 0.1357], ["O", 0.8371, 0.0322, 0.4995], ["O", 0.1827, 0.1172, 0.042], ["Tm", 0.2732, 0.1821, 0.8509], ["Tm", 0.8156, 0.8872, 0.9199], ["Tm", 0.1268, 0.5488, 0.2757], ["Tm", 0.5295, 0.9285, 0.8356], ["O", 0.0602, 0.2376, 0.5474], ["O", 0.158, 0.3958, 0.149], ["Tm", 0.1678, 0.8431, 0.3796], ["Tm", 0.9501, 0.3543, 0.6603], ["O", 0.4798, 0.8696, 0.0093], ["O", 0.7591, 0.7959, 0.0869], ["O", 0.825, 0.7585, 0.5897], ["O", 0.3223, 0.2828, 0.6968], ["Tm", 0.612, 0.7163, 0.351], ["O", 0.4377, 0.5945, 0.9385], ["Tm", 0.0405, 0.6629, 0.9403], ["Tm", 0.6222, 0.9417, 0.1422], ["O", 0.035, 0.5117, 0.6031], ["O", 0.0069, 0.929, 0.2873], ["O", 0.8004, 0.679, 0.3274], ["Tm", 0.6413, 0.1771, 0.8574], ["O", 0.2096, 0.7972, 0.9898], ["O", 0.4561, 0.3207, 0.5176], ["O", 0.1657, 0.0208, 0.7954], ["Tm", 0.0058, 0.0701, 0.1525], ["O", 0.3363, 0.2409, 0.3189], ["O", 0.3136, 0.9276, 0.2724], ["Tm", 0.9508, 0.3232, 0.2241], ["O", 0.4033, 0.8251, 0.7367], ["O", 0.8608, 0.1566, 0.2652], ["O", 0.4478, 0.1031, 0.8244], ["Tm", 0.6881, 0.922, 0.5446], ["O", 0.7864, 0.2615, 0.5527], ["O", 0.0906, 0.27, 0.8039], ["O", 0.322, 0.0802, 0.5342], ["Zn", 0.2277, 0.2287, 0.1841], ["Tm", 0.8274, 0.6046, 0.1523], ["O", 0.1936, 0.5561, 0.9298], ["Zn", 0.8011, 0.122, 0.6578], ["O", 0.4763, 0.4298, 0.1759], ["Tm", 0.435, 0.4282, 0.7847], ["O", 0.1454, 0.7555, 0.721], ["O", 0.2477, 0.4686, 0.4303], ["Tm", 0.4796, 0.1637, 0.6303], ["O", 0.9772, 0.9712, 0.9915], ["O", 0.6964, 0.9056, 0.3256], ["Tm", 0.9761, 0.8477, 0.6699], ["O", 0.5798, 0.3056, 0.724], ["O", 0.3195, 0.3484, 0.9383], ["O", 0.2816, 0.6345, 0.1999], ["O", 0.5805, 0.5572, 0.7038], ["O", 0.89, 0.9962, 0.7562], ["O", 0.6346, 0.3097, 0.9822], ["Tm", 0.9049, 0.594, 0.4784], ["O", 0.7389, 0.5711, 0.96], ["O", 0.2915, 0.7709, 0.5124], ["O", 0.5729, 0.1167, 0.2233], ["O", 0.643, 0.0358, 0.7024], ["O", 0.6391, 0.3394, 0.3619], ["Tm", 0.2568, 0.9224, 0.6423], ["Tm", 0.1891, 0.6064, 0.5676], ["Tm", 0.2965, 0.6956, 0.8402], ["Tm", 0.6171, 0.3088, 0.1704], ["O", 0.5532, 0.8059, 0.5034], ["Tm", 0.4658, 0.675, 0.5997], ["Tm", 0.6419, 0.4056, 0.561], ["O", 0.9602, 0.4864, 0.8817], ["Tm", 0.2484, 0.2799, 0.5157], ["O", 0.8295, 0.2394, 0.8092], ["Tm", 0.0051, 0.0926, 0.4387], ["O", 0.9558, 0.4736, 0.3345], ["Tm", 0.4325, 0.4254, 0.3627], ["Zn", 0.1613, 0.955, 0.9578], ["O", 0.6784, 0.0178, 0.9682], ["Tm", 0.3346, 0.4933, 0.0688], ["O", 0.089, 0.1837, 0.2853], ["O", 0.7926, 0.4115, 0.1468], ["O", 0.5359, 0.5653, 0.4487], ["O", 0.0745, 0.6816, 0.4155], ["O", 0.5687, 0.0735, 0.4787], ["O", 0.911, 0.748, 0.8274], ["Tm", 0.1074, 0.3842, 0.9529], ["O", 0.3299, 0.5655, 0.6945], ["O", 0.9606, 0.2537, 0.0328], ["O", 0.0934, 0.9395, 0.5293], ["Tm", 0.5932, 0.6903, 0.997], ["Tm", 0.9847, 0.1269, 0.865], ["Tm", 0.7605, 0.633, 0.7532], ["O", 0.8039, 0.4976, 0.617], ["Zn", 0.8566, 0.8499, 0.2998], ["O", 0.6598, 0.7842, 0.836], ["O", 0.5325, 0.7406, 0.1843], ["Tm", 0.8096, 0.3857, 0.955]]}, "structure_after_r2scan": {"lattice_angstrom": [[11.263, 0.117, -0.177], [0.117, 11.064, 0.004], [-0.177, 0.004, 11.115]], "sites_fractional": [["O", 0.0095, 0.631, 0.1258], ["Tm", 0.4192, 0.0728, 0.3519], ["Tm", 0.7126, 0.1589, 0.3904], ["Tm", 0.352, 0.7968, 0.1363], ["O", 0.8382, 0.0303, 0.506], ["O", 0.1758, 0.122, 0.0345], ["Tm", 0.2729, 0.1831, 0.8445], ["Tm", 0.816, 0.8898, 0.9228], ["Tm", 0.1291, 0.5493, 0.2746], ["Tm", 0.5296, 0.9286, 0.8357], ["O", 0.0589, 0.24, 0.5398], ["O", 0.1576, 0.3959, 0.1475], ["Tm", 0.1671, 0.8414, 0.3778], ["Tm", 0.9509, 0.3531, 0.6569], ["O", 0.4811, 0.8716, 0.0095], ["O", 0.773, 0.8102, 0.1005], ["O", 0.8275, 0.7576, 0.5924], ["O", 0.3212, 0.2841, 0.6927], ["Tm", 0.6102, 0.714, 0.355], ["O", 0.4359, 0.593, 0.9417], ["Tm", 0.0419, 0.6711, 0.9469], ["Tm", 0.6211, 0.9433, 0.1412], ["O", 0.0374, 0.5067, 0.5972], ["O", 0.0006, 0.9245, 0.2868], ["O", 0.7941, 0.6782, 0.33], ["Tm", 0.6424, 0.1794, 0.8578], ["O", 0.2116, 0.7969, 0.9907], ["O", 0.4551, 0.3197, 0.5155], ["O", 0.1661, 0.0189, 0.793], ["Tm", 0.0038, 0.0645, 0.1546], ["O", 0.3349, 0.241, 0.3159], ["O", 0.3142, 0.923, 0.2723], ["Tm", 0.953, 0.3199, 0.2259], ["O", 0.4014, 0.8239, 0.7396], ["O", 0.8632, 0.1544, 0.27], ["O", 0.449, 0.1062, 0.8222], ["Tm", 0.6904, 0.9196, 0.5453], ["O", 0.7867, 0.262, 0.5541], ["O", 0.0866, 0.2708, 0.8007], ["O", 0.3229, 0.079, 0.5295], ["Zn", 0.2234, 0.2262, 0.1817], ["Tm", 0.836, 0.5965, 0.1632], ["O", 0.1902, 0.5583, 0.9289], ["Zn", 0.7987, 0.1225, 0.6613], ["O", 0.4759, 0.4295, 0.1757], ["Tm", 0.438, 0.4257, 0.7868], ["O", 0.1453, 0.7553, 0.7166], ["O", 0.2459, 0.4676, 0.4286], ["Tm", 0.4798, 0.1623, 0.6274], ["O", 0.9829, 0.9671, 0.9911], ["O", 0.6909, 0.9069, 0.3307], ["Tm", 0.9765, 0.8526, 0.6703], ["O", 0.5787, 0.3044, 0.7206], ["O", 0.3156, 0.3476, 0.9359], ["O", 0.2827, 0.6331, 0.2016], ["O", 0.5858, 0.5564, 0.7106], ["O", 0.8894, 0.9977, 0.762], ["O", 0.631, 0.3208, 0.9761], ["Tm", 0.9058, 0.5972, 0.4778], ["O", 0.7464, 0.5769, 0.9731], ["O", 0.2904, 0.7686, 0.5143], ["O", 0.5727, 0.1181, 0.2221], ["O", 0.6432, 0.0347, 0.7041], ["O", 0.6357, 0.338, 0.3617], ["Tm", 0.2566, 0.9235, 0.64], ["Tm", 0.1887, 0.6049, 0.569], ["Tm", 0.2937, 0.696, 0.8394], ["Tm", 0.617, 0.3093, 0.1679], ["O", 0.5527, 0.8064, 0.5076], ["Tm", 0.4668, 0.6759, 0.6038], ["Tm", 0.6417, 0.4057, 0.5625], ["O", 0.9536, 0.4911, 0.8792], ["Tm", 0.2455, 0.2792, 0.5097], ["O", 0.8268, 0.2386, 0.8136], ["Tm", 1.0, 0.0903, 0.4382], ["O", 0.9522, 0.4843, 0.32], ["Tm", 0.4309, 0.425, 0.362], ["Zn", 0.1656, 0.9572, 0.9586], ["O", 0.6768, 0.0189, 0.9706], ["Tm", 0.3329, 0.4911, 0.0674], ["O", 0.0927, 0.1758, 0.2852], ["O", 0.7924, 0.4041, 0.1485], ["O", 0.5345, 0.5642, 0.453], ["O", 0.0751, 0.6808, 0.4155], ["O", 0.5695, 0.0745, 0.4772], ["O", 0.9124, 0.7522, 0.8274], ["Tm", 0.1039, 0.3869, 0.9502], ["O", 0.3339, 0.5657, 0.6957], ["O", 0.9599, 0.2567, 0.0342], ["O", 0.0937, 0.9385, 0.5277], ["Tm", 0.5925, 0.6858, 0.9954], ["Tm", 0.9874, 0.128, 0.869], ["Tm", 0.7696, 0.6322, 0.756], ["O", 0.8054, 0.5002, 0.6132], ["Zn", 0.846, 0.8494, 0.2788], ["O", 0.6632, 0.7833, 0.8408], ["O", 0.5381, 0.7359, 0.1811], ["Tm", 0.8098, 0.3866, 0.9566]]}, "run_times": ["r²SCAN and HSE06 on the channel's crystal in our DFT code (8 atoms): 44 s on 16 vCPUs (Intel Xeon).", "melt, quench and vibrations of the glass with PET-MAD, 6 runs (98 atoms): 1,172 to 2,228 s each on 4 vCPUs (AMD EPYC, Intel Xeon).", "r²SCAN relaxation of the glass in our DFT code, 6 runs (98 atoms): 175 to 570 s each on 16 vCPUs (AMD EPYC, Intel Xeon).", "levels of the glass in our DFT code, once with HSE06 and twice with dielectric-dependent PBE0, 6 runs (98 atoms): 226 to 388 s each on 16 vCPUs (AMD EPYC, Intel Xeon).", "melt and quench of the insulator on the channel with PET-MAD, 10 runs (229 atoms): 565 to 1,165 s each on 16 vCPUs (AMD EPYC, Intel Xeon).", "r²SCAN relaxation of the stack in our DFT code, 10 runs (229 atoms): 271 to 561 s each on 16 vCPUs (AMD EPYC, Intel Xeon)."]}